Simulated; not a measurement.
{"formula": "Na3LiCuTeO6", "space_group": "C2", "property": "band gap", "method": {"name": "HSE06, without phonons or spin–orbit coupling, but for the values that name the coupling", "program": "dft", "known_error": "In our tests on nine magnetic oxides of copper, HSE06's gap was always wider than the measured one, by 1.4 eV on average."}, "notes": ["The least direct gap is taken within one spin.", "HSE06's band edges were sought on its k-mesh, at points where the ground state's bands lie at or near their edges, and where its own levels pointed to a narrower gap. So a place that symmetry doesn't fix is usually taken from those bands, and is only rough.", "Excitations within a partly filled d shell can absorb light far below this gap.", "That is with the moments along c, and is only an estimate, since a magnet's band edges may be other states in the two methods.", "Coordinates of k are in the reciprocal axes of the conventional cell.", "The remaining notes are on the crystal's structure and ground state.", "r²SCAN can choose the wrong magnetic order, or give one to a crystal that really has none."], "caution": "The crystal's structure or ground state is in some doubt; see the notes after the results.", "values": {"band_gap_eV": 3.83, "gap_type": "indirect", "valence_top_at": "zone-boundary point k = (0, 0, 0.5)", "conduction_bottom_at": "zone-boundary point k = (0, 1, 0.5)", "least_direct_gap_eV": 3.92, "least_direct_gap_at": "near k = (0.29, 0.67, 0.29)", "band_gap_with_spin_orbit_eV": 3.83, "sizes_of_the_largest_moments_within_atomic_spheres_μB": {"Cu": 0.75}}, "structure": {"cell": {"a": 5.549, "b": 8.921, "c": 5.718, "beta": 111.96}, "sites": [["Na", "2a", 0, 0, 0], ["Na", "2a", 0, 0.3208, 0], ["Na", "2a", 0, 0.6708, 0], ["Li", "2b", 0, 0.1595, 0.5], ["Cu", "2b", 0, 0.8283, 0.5], ["Te", "2b", 0, 0.4907, 0.5], ["O", "4c", 0.2031, 0.6551, 0.7095], ["O", "4c", 0.2097, 0.3425, 0.7253], ["O", "4c", 0.2413, 0.4896, 0.3191]], "relaxed_in": "r²SCAN", "starting_structure": "a calculated one from the Open Quantum Materials Database"}, "ground_state": {"method": "r²SCAN", "program": "dft", "energy_above_hull_meV_per_atom": 16, "band_gap_eV": 1.25, "band_gap_with_spin_orbit_eV": 1.25, "magnetic_order": "ferromagnetic", "kind_of_order_is_decided_in_this_method": false}, "notes_on_the_results": {"notes": ["Both edges belong to the minority spin.", "Spin–orbit coupling doesn't change the gap in r²SCAN on this structure, and so is taken not to change HSE06's.", "The remaining notes are on the crystal's structure and ground state.", "The magnetic order is undecided, since the lowest states are too close to rank with confidence.", "The gap depends on the order: in r²SCAN and on the same k-points, another state, with opposed spins and no net moment, has a gap that is 0.06 eV wider."]}, "run_times": {"this_property": ["HSE06 single point with band energies (12 atoms, 63 k-points, bands at 7 k-points, spin-polarised): 69 s on 16 vCPUs (Intel Xeon)."]}}